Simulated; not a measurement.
{"formula": "W3MoTe4Se4", "space_group": "P3m1", "property": "effective masses", "method": {"name": "r²SCAN+rVV10 without spin–orbit coupling or phonons, as the bare bands' conductivity masses, averaged over each edge's carriers at 300 K", "program": "The DFT code and BoltzTraP2 26.3.1"}, "notes": ["A carrier's mass is the harmonic mean over directions.", "The distance to the next band is the least at one k-point, among the states within 0.1 eV of the edge.", "Spin–orbit coupling on its heavy atoms can change the masses markedly.", "Values are capped at 50 mₑ. A heavier mass is only rough, and the interpolation's noise can make it far too light.", "The remaining notes are on the crystal's structure and ground state.", "The ground state's two gaps alone don't show whether spin–orbit coupling has inverted the bands.", "With spin–orbit coupling a gap in r²SCAN+rVV10 is usually too narrow, unless the bands are inverted, so it needn't be nearer the real one than the gap without."], "caution": "Some of these results are doubtful; see the notes after them.", "structure": {"cell": {"a": 3.415, "c": 27.37}, "sites": [["W", "1a", 0, 0, 0], ["W", "1a", 0, 0, 0.4854], ["W", "1b", "1/3", "2/3", 0.7357], ["Mo", "1b", "1/3", "2/3", 0.2493], ["Te", "1a", 0, 0, 0.6681], ["Te", "1a", 0, 0, 0.8033], ["Te", "1b", "1/3", "2/3", 0.0676], ["Te", "1b", "1/3", "2/3", 0.9324], ["Se", "1a", 0, 0, 0.19], ["Se", "1a", 0, 0, 0.3086], ["Se", "1b", "1/3", "2/3", 0.426], ["Se", "1b", "1/3", "2/3", 0.5449]], "relaxed_in": "r²SCAN+rVV10", "starting_structure": "a calculated one from the Alexandria database"}, "values": {"electron_mass_mₑ": 0.71, "electron_masses_by_direction_mₑ": {"in the ab plane": 0.47, "along c": "over 50"}, "electron_density_of_states_mass_mₑ": 1.3, "effective_density_of_conduction_states_at_300_K_per_cm3": 3.6e+19, "conduction_bottom_at": "K", "distance_to_the_next_conduction_band_eV": 0.23, "hole_mass_mₑ": 0.83, "hole_masses_by_direction_mₑ": {"in the ab plane": 0.55, "along c": "over 50"}, "hole_density_of_states_mass_mₑ": 1.3, "effective_density_of_valence_states_at_300_K_per_cm3": 3.9e+19, "valence_top_at": "K", "distance_to_the_next_valence_band_eV": 0.13}, "ground_state": {"method": "r²SCAN+rVV10", "program": "dft", "energy_above_hull_meV_per_atom": 61, "magnetic_order": "none"}, "notes_on_the_results": {"notes": ["Electrons, whose edge lies at K: 0.47 mₑ in the ab plane and over 100000 along c, with a harmonic mean of 0.71. Their density-of-states mass, with all bands and valleys, is 1.26 mₑ. At the edge's own wavevector, the next band lies 0.23 eV higher. Among the states within 0.1 eV of the edge, that vertical distance is no smaller.", "Holes, whose edge lies at K: 0.55 mₑ in the ab plane and 420 along c, with a harmonic mean of 0.83. Their density-of-states mass, with all bands and valleys, is 1.34 mₑ. At the edge's own wavevector, the next band lies 0.14 eV lower. Among the states within 0.1 eV of the edge, that vertical distance falls to about 0.13 eV.", "Spin–orbit coupling may invert these bands, which would make these masses false.", "The remaining notes are on the crystal's structure and ground state.", "In r²SCAN+rVV10, a gap as narrow as this crystal's is often half the real one, or less."], "on_the_method": {"known_error": "Spin–orbit coupling takes much of this crystal's gap, so these masses can be far off, which our tests don't cover."}}, "run_times": {"this_property": ["r²SCAN+rVV10 single point with band energies, 5 runs (12 atoms, 144 k-points): from 9 s (bands at 52 k-points) to 86 s (bands at 320 k-points) on 16 vCPUs, summing to 2.7 min.", "BoltzTraP2, band interpolation and Boltzmann transport (12 atoms, 5 bands, 117 irreducible k-points): 4 s on 4 vCPUs (AMD EPYC).", "Together these used 44 vCPU-minutes."]}}